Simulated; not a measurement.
{"formula": "NbNi4Al", "space_group": "C2/m", "property": "electric field gradients and quadrupole couplings", "method": {"name": "r²SCAN", "program": "our DFT code", "known_error": "In our tests on 74 crystals, 83 quadrupole couplings of various elements lay typically 10% from the measured ones, and within 25% four times in five, though small ones can be far off."}, "notes": ["The gradients are for atoms at rest. Vzz is the tensor's principal value of largest size. A coupling is the size of eQVzz/h, for the isotope's tabulated quadrupole moment Q (Stone, IAEA, INDC(NDS)-0833, 2021). A site's number counts its element's sites in the structure's order."], "caution": "Some of these results are doubtful; see the notes after them.", "values": {"sites": {"Nb": {"Vzz_1e21_V_per_m2": 1.49, "asymmetry": 0.67, "isotope": "93Nb", "quadrupole_coupling_size_MHz": 11.5, "highest_NQR_line_MHz": 1.84}, "Ni1": {"Vzz_1e21_V_per_m2": 3.04, "asymmetry": 0.62, "isotope": "61Ni", "quadrupole_coupling_size_MHz": 11.9, "highest_NQR_line_MHz": 6.34}, "Ni2": {"Vzz_1e21_V_per_m2": 2.9, "asymmetry": 0.06, "isotope": "61Ni", "quadrupole_coupling_size_MHz": 11.4, "highest_NQR_line_MHz": 5.69}, "Al": {"Vzz_1e21_V_per_m2": -0.52, "asymmetry": 0.61, "Vzz_axis": "at 44° to its shortest bond (to Ni)", "isotope": "27Al", "quadrupole_coupling_size_MHz": 1.84, "highest_NQR_line_MHz": 0.521}}}, "structure": {"cell": {"a": 4.292, "b": 7.941, "c": 4.3, "beta": 96.35}, "sites": [["Nb", "2a", 0, 0, 0], ["Ni", "4g", 0, 0.3351, 0], ["Ni", "4h", 0, 0.1682, 0.5], ["Al", "2d", 0, 0.5, 0.5]], "relaxed_in": "r²SCAN", "starting_structure": "a calculated one from the Alexandria database"}, "ground_state": {"method": "r²SCAN", "program": "our DFT code", "energy_above_hull_meV_per_atom": 84, "magnetic_order": "none"}, "notes_on_the_results": {"notes": ["By Löwdin's projections, Al's p orbital along the axis of Vzz holds 0.91 electrons, and the two across it 0.90 each on average. These counts move charge from anions to cations, so they compare only between sites with like neighbours, and to about 0.03 electron. In our tests an imbalance of under 0.2 electron followed the gradient poorly.", "The gradient at Ni1 and Ni2 is less sure than the known error says. In our repeats of gradients over 0.3 × 10²¹ V/m² that passed our other checks, our DFT code's and VASP's sizes differed by over a quarter at 17 of 48 sites of Ni and 12 of 44 of Ir, against 4% of all others.", "At Nb, Ni1 and Ni2, a coarser mesh of k-points may change the gradient by up to a quarter, or by 0.04 × 10²¹ V/m² where it is small."]}, "run_times": {"this_property": ["Our DFT code, r²SCAN single point with electric field gradients, 2 runs (6 atoms): 15 s (2,640 k-points) and 29 s (5,250 k-points) on 16 vCPUs (AMD EPYC).", "Our DFT code, r²SCAN single point (6 atoms, 1,215 k-points): 39 s on 4 vCPUs (AMD EPYC).", "Together these used 14 vCPU-minutes."]}}